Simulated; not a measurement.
{"formula": "V2Rh9Al", "space_group": "P4/mmm", "property": "optical response and colour of a metal", "method": {"name": "r²SCAN", "program": "dft", "known_error": "In our tests on 21 metals, its reflectance near 633 nm missed the measured one by 4 percentage points in the median, but by 19 to 28 in copper, TiN and AuAl₂, and in an earlier test by 38 in VN."}, "notes": ["The spectrum is that of independent particles, without local fields or spin–orbit coupling. The free electrons' damping isn't calculated, but taken as 0.1 eV. The transitions between bands are smeared by 0.1 eV, and their lifetimes, which would smooth peaks and dips, are left out.", "A reflectance is a flat surface's at normal incidence, and the colour is that of its mirror reflection in daylight. They and ε are means over polarisations. The film is free-standing and has that mean ε, and the sunlight is AM1.5G. The sphere is far smaller than the wavelength, and a value for a range is a mean over photon energy.", "The lowest plasmon is taken as the first energy at which ε₁ rises through zero with an ε₂ under 2, or under 5 if that zero is sharp. The strongest peak of energy loss can lie far higher. Over 8 eV ε₁ often grazes zero, so the plasmon can be many eV wide, and another zero could have counted. Its energy hasn't been tested against measurement."], "structure": {"cell": {"a": 3.783, "c": 11.344}, "sites": [["V", "2g", 0, 0, 0.3281], ["Rh", "1c", 0.5, 0.5, 0], ["Rh", "2e", 0, 0.5, 0.5], ["Rh", "2h", 0.5, 0.5, 0.336], ["Rh", "4i", 0, 0.5, 0.1718], ["Al", "1a", 0, 0, 0]], "relaxed_in": "r²SCAN", "starting_structure": "a calculated one from the Alexandria database"}, "values": {"unscreened_plasma_energy_of_free_electrons_eV": 4.83, "least_unscreened_plasma_energy_over_polarisations_eV": 3.93, "polarisation_of_plasmon_and_onset": "across c", "lowest_plasmon_eV": 22.29, "interband_onset_eV": null, "reflectance_percent": {"450 nm": 73, "550 nm": 76, "633 nm": 74, "650 nm": 73}, "permittivity_at_633_nm": {"ε1": -17, "ε2": 61}, "interband_ε2": {"0.5 eV": 70, "0.75 eV": 68, "1 eV": 71, "1.25 eV": 71, "1.5 eV": 67, "2 eV": 59, "3 eV": 20, "5 eV": 6.1}, "plasmonic_quality_−ε1/ε2_at_633_nm": 0.28, "colour_CIELAB": {"L*": 90, "a*": -1, "b*": 2, "C*": 2}, "sunlight_absorbed_by_an_opaque_piece_percent": 28, "daylight_through_a_10_nm_film_percent": 7, "width_of_hyperbolic_range_eV": 0.0, "absorption_of_a_small_sphere_in_water_um2_per_um3": {"400 to 700 nm": 6.5, "700 to 1350 nm": 2.1}, "mean_interband_ε2_from_800_to_2500_nm": 69}, "ground_state": {"method": "r²SCAN", "program": "dft", "energy_above_hull_meV_per_atom": 22, "magnetic_order": "none"}, "notes_on_the_results": {"notes": ["The free electrons' plasma energy is 4.83 eV (5.2 across c and 3.9 along c). The plasmon is given for light polarised across c, where the crystal conducts best. That polarisation's ε₁ first rises through zero at 0.64 eV, but with an ε₂ of 70 that is too damped to count as a plasmon. The lowest zero that is sharp, or has little loss, is the plasmon at 22.29 eV.", "For light polarised across c, the ε₂ of the transitions between bands is already over 1 at 0.3 eV, the lowest energy that is looked at, so no onset is given. A clear window, in which it stays under 1 just above the plasmon, is looked for only where the plasmon lies under 5 eV.", "The absorption of a small sphere of it in water has no strong, clear peak between 0.5 and 5 eV, but rises to 73 μm² per μm³ by 5 eV. The sphere's plasmon needs ε₁ near −3.5 and a small ε₂.", "From 1.54 eV to 1.75 eV, ε₁ is negative for one polarisation and positive for another, and that is the widest of several such stretches. But to count as hyperbolic it has to be larger in size than ε₂ in both, and no such range is 0.05 eV wide. Within that stretch it comes nearest at 1.61 eV, where ε is −3.5 + 67i across c and 3.2 + 62i along c."]}, "run_times": {"this_property": ["r²SCAN single point with independent-particle optics (12 atoms, 384 k-points, 192-point k-mesh for the optics, 200 bands, k·p interpolation between the k-points): 2.2 min on 4 vCPUs (AMD EPYC)."]}}